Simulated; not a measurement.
{"formula": "La2Ni4PtSb3", "space_group": "P-4m2", "property": "plasma frequency and Fermi velocity", "method": {"name": "r²SCAN", "program": "The DFT code and BoltzTraP2 26.3.1", "known_error": "In our tests on 28 metals, its plasma frequencies missed the measured ones by 13% in the median and were mostly too high, most of all in the magnets Fe and FeSn, at 1.7 and 2.6 times the measured."}, "notes": ["BoltzTraP2 interpolated the bands from 660 irreducible k-points. The sums over the Fermi surface are at 300 K, without spin–orbit coupling. The plasma frequency is Drude's, unscreened. All electrons are taken to have one mean free path λ, which isn't calculated. Correlations that make electrons heavier are left out."], "values": {"plasma_frequency_eV": 3.26, "rms_fermi_velocity_1e5_m_per_s": 3.35, "resistivity_times_mean_free_path_1e-16_ohm_m2": 16.7, "lowest_plasma_frequency_eV": 2.31, "highest_plasma_frequency_eV": 3.64, "resistivity_times_mean_free_path_along_best_axis_1e-16_ohm_m2": 14.1, "resistivity_times_mean_free_path_along_worst_axis_1e-16_ohm_m2": 26.6}, "structure": {"cell": {"a": 4.387, "c": 10.099}, "sites": [["La", "2g", 0, 0.5, 0.2506], ["Ni", "1a", 0, 0, 0], ["Ni", "1b", 0.5, 0.5, 0], ["Ni", "2g", 0, 0.5, 0.6253], ["Pt", "1c", 0.5, 0.5, 0.5], ["Sb", "1d", 0, 0, 0.5], ["Sb", "2g", 0, 0.5, 0.873]], "relaxed_in": "r²SCAN", "starting_structure": "a calculated one from the Alexandria database"}, "ground_state": {"method": "r²SCAN", "program": "dft", "energy_above_hull_meV_per_atom": 51, "magnetic_order": "none"}, "notes_on_the_results": {"notes": ["The plasma frequency is 3.64 eV in the ab plane and 2.31 along c, with a root mean square of 3.26. On their own k-mesh, these sums have 0.71 states per eV and atom at the Fermi level.", "The resistivity times λ is 14.1 × 10⁻¹⁶ Ω m² in the ab plane and 26.6 along c, with a harmonic mean of 16.7."]}, "run_times": {"this_property": ["r²SCAN single point with band energies (10 atoms, 256 k-points, bands at 50 k-points): 34 s on 4 vCPUs (AMD EPYC).", "r²SCAN single point with band energies, 6 runs (10 atoms, 256 k-points): from 17 s (bands at 126 k-points) to 40 s (bands at 660 k-points) on 16 vCPUs (AMD EPYC), summing to 3.1 min.", "BoltzTraP2, band interpolation and Boltzmann transport, 4 runs (10 atoms, 7 bands): from 7 s (50 irreducible k-points) to 12 s (660 irreducible k-points) on 4 vCPUs (AMD EPYC), summing to 36 s.", "Together these used 54 vCPU-minutes."]}}